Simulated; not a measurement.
{"formula": "SrMoO3", "space_group": "C2/m", "property": "barrier to an ion's migration", "of": {"ion": "Sr", "charge": 2, "mechanism": "vacancy", "path": "the easiest that leads in all three directions"}, "method": {"name": "r²SCAN+U (U = 2.7 eV on Mo) in a supercell, on paths from nudged elastic bands in the learned potential PET-OMat", "program": "The DFT code, with UPET 0.3.1 and ASE 3.30 for the paths"}, "notes": ["The barrier is the least energy, above the lowest form of one isolated vacancy, at which the hops that were found join into one network in three directions. The energy to make the vacancy, its binding to other defects, and zero-point motion are left out.", "The supercell has 80 atoms and repeats every 11.2 Å, with the crystal's lattice held. The vacancy is made by removing Sr²⁺, against a uniform background charge, so no polaron goes with it.", "The potential's own figures and the size corrections come from structures that the learned potential PET-OMat relaxed and DFT didn't. The potential was trained on PBE, and has no notion of charge.", "Each energy has its own size correction, for the strain between the defect and its periodic copies, which the potential finds in a cell of 320 atoms. By a sum over point charges, the charge's interaction with its copies makes the barrier too high by about 0.9 eV divided by the static permittivity, which wasn't calculated.", "The limiting hop is that of DFT's path, and needn't be the one that sets the potential's own barrier.", "The search follows a limited number of forms and hops, and can miss a lower path.", "Fixed settings of the search for hops, unless a run says otherwise: BFGS relaxes the defect's forms to 0.015 eV/Å or for 150 steps, whichever comes first. Each hop is first relaxed halfway along, in up to 5 of the roomiest ways past the atoms in between. Only hops that may bear on a barrier, and a few more, get a band, by one of those ways. Another way gets one only if its middle lies below that band's top, so a lower way can be missed. A band starts with 5 to 9 images between its ends, and has springs of 1 eV/Å² and the improved tangent. FIRE moves it to 0.3 eV/Å or for 25 steps, and then, with its top image climbing and looser limits for the others, to 0.04 eV/Å or for 80 steps. A band that passes a resting place is split there. A top image that hasn't settled is then moved on its own, by BFGS. A hop is given up if its ends relax to other places, if over 0.12 eV/Å is left on its top image, or if an atom jumps over 2.2 Å between images. In a larger cell BFGS relaxes each form and saddle to 0.01 eV/Å or for 110 steps, with a saddle kept from moving along its band. Any band still running 120 minutes into the search is stopped, and so is any relaxation at 180 minutes.", "Fixed settings of DFT's correction of a hop: it takes up to 10 quasi-Newton steps, which start from the potential's force constants and move no atom over 0.2 Å. They end once the next is predicted to change the energy by under 0.02 eV, or 0.06 after the last that is allowed, and that change is added. A saddle whose first forces reach 0.15 eV/Å (rms) is also tested by a step off it, if any step is left.", "The remaining notes are on the crystal's structure and ground state.", "The gap in r²SCAN+U may be too narrow, but a U on Mo or W can also open a gap in a crystal that is really a metal.", "r²SCAN+U can choose the wrong magnetic order, or give one to a crystal that really has none.", "With a U, an order of the d orbitals can distort a crystal far more than it really does."], "caution": "Some of these results are doubtful; see the notes after them.", "values": {"barrier_in_all_three_directions_eV": 3.48, "hops_calculated_in_DFT": [{"between": "two Sr sites", "length_Å": 3.94, "direction": "along a", "saddle_above_the_lowest_form_eV": 2.87}, {"between": "two Sr sites", "length_Å": 4.04, "direction": "along [102]", "saddle_above_the_lowest_form_eV": 3.32}, {"between": "two Sr sites", "length_Å": 4.04, "direction": "along b", "saddle_above_the_lowest_form_eV": 3.48}], "energy_above_the_lowest_form_eV": {"the plain vacancy": 0.0, "the form that turned up along a path": 0.06}, "neighbours_of_the_moving_ion": {"at_the_limiting_saddle": "4 O at 2.31 to 2.36 Å and 4 Mo at 2.92 to 2.96 Å", "nearest_other_atom_there": "O at 3.25 Å", "nearest_O_there_had_they_not_moved": "1.99 to 2.03 Å", "nearest_O_when_it_is_on_its_lattice_site": "7 at 2.52 to 2.84 Å"}, "size_correction_in_the_barrier_eV": -0.11, "by_the_learned_potential_alone": {"barrier_in_all_three_directions_eV": 3.18, "energies_along_the_limiting_hop_without_size_correction_eV": [0.0, 0.31, 1.28, 2.59, 3.31, 2.52, 1.19, 0.29, 0.0], "limiting_hop_bows_by_Å": 0.0}}, "structure": {"cell": {"a": 7.874, "b": 8.086, "c": 5.596, "beta": 133.94}, "sites": [["Sr", "4i", 0.2489, 0, 0.4986], ["Mo", "4e", 0.25, 0.25, 0], ["O", "4g", 0, 0.2223, 0], ["O", "4h", 0, 0.2142, 0.5], ["O", "4i", 0.3062, 0, 0.0582]], "relaxed_in": "r²SCAN+U (U = 2.7 eV on Mo)", "starting_structure": "a calculated one from the Materials Project"}, "ground_state": {"method": "r²SCAN+U", "program": "dft", "energy_above_hull_meV_per_atom": 9, "magnetic_order": "antiferromagnetic"}, "notes_on_the_results": {"notes": ["In PET-OMat the perfect supercell is slightly unstable: relaxed from small random shifts, its atoms end up to 0.31 Å from their sites, and its energy falls by 5.3 meV per atom, or 0.43 eV in all. The hops are those of the distorted supercell, with one of each kind standing for the rest, though sites that should be alike differ by 0.06 eV.", "As the potential relaxes it, without DFT, the vacancy can rest in several forms. The lowest turned up only along one of the paths, and is on a single site. Another, which is as low, is on a single site too, with the atoms round it relaxed differently.", "The supercell's net moment is 0.0 μB with the vacancy at rest, and 0.0 at the saddle. Each was started from one pattern of spins, and other states of the spins or orbitals, which weren't searched, could shift the barrier.", "On the potential's vacancy and saddle, r²SCAN+U found forces of 0.41 eV/Å (rms). Relaxing them in r²SCAN+U moved atoms by up to 0.14 Å. That took 4 steps for the vacancy and 9 steps for the saddle.", "Of 9 candidate hops, the potential has a finished band for 5. With no correction for the cell's size, it has the limiting hop's top at 3.31 eV. The lowest hops that this calculation left to the potential are one of 3.93 Å along a, with its top at 2.82 eV; one of 4.02 Å along [102], at 3.38 eV.", "The easiest path, which crosses the crystal along a, takes 2.88 eV, by a calculation that rests partly on structures which only the potential relaxed.", "The potential's own barrier is rough, as any over 3 eV is, since a potential learns few cells that are so squeezed. To the potential this lattice is squeezed, with a mean pressure of 6.1 GPa, which can shift its own values. PET-OMat learned the oxides and fluorides of Mo with a Hubbard U. PET-OMat takes no spins as input, and learned mostly from parallel ones.", "In the supercell the potential has 2.82 eV for the saddle that limits its own easiest path, and on the same structures, with no atom moved, a second potential, MACE-MPA-0, has 2.97 eV.", "The remaining notes are on the crystal's structure and ground state.", "The crystal's relaxation began in space group Imma with 10 atoms in the primitive cell, and didn't keep that symmetry.", "The crystal lies 9 meV per atom above another structure of this formula, one from the Materials Project in space group P-1.", "Against the structure on which the magnetic orders were first compared, the lowest one's relaxation strains the crystal by up to 1.3% and shifts atoms by up to 0.09 Å."]}, "run_times": {"this_property": ["The learned potential PET-OMat, relaxations and nudged elastic bands for a vacancy's hops, then single points of the smaller cell in MACE-MPA-0 (79 atoms, at least 5 paths, minima and saddles relaxed again with 319 atoms): 4.7 min on 16 vCPUs (AMD EPYC).", "The learned potential PET-OMat, finite-difference Hessian to precondition DFT's steps, 5 runs (79 atoms): 40 to 60 s each on 4 vCPUs, summing to 4.3 min.", "r²SCAN+U single point, 38 runs (79 atoms, 4 k-points, spin-polarised, charged cell): 36 s to 2.6 min each on 16 vCPUs, summing to 33 min.", "Together these used 10 vCPU-hours."]}}